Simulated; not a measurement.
{"formula": "Mg6ZrBi", "space_group": "Amm2", "property": "Bader charges", "method": {"name": "r²SCAN, with Bader's analysis of the density", "program": "our DFT code", "known_error": "In our tests on over 100 crystals, our DFT code's and VASP's mean charges of an element differed by 0.01 e in the median, and by about 0.3 e at most, in perchlorates, where our DFT code's match a calculation with all the electrons."}, "notes": ["Sites are numbered by element in the order of the structure's list, and are given only where an element's atoms differ by 0.05 e or more.", "A Bader charge is not an oxidation state: in a salt it's usually smaller, and in an alloy it also counts how the atoms share the space.", "Our own script averages the atoms' charges, and gives any maximum of the density on a bond between two like atoms of a non-metal or metalloid to those atoms.", "Electrons between the atoms, as in an electride, count as an atom's unless the density has a maximum there.", "The values leave out spin–orbit coupling."], "structure": {"cell": {"a": 4.694, "b": 7.87, "c": 9.956}, "sites": [["Mg", "2a", 0, 0, 0], ["Mg", "2b", 0.5, 0, 0.2148], ["Mg", "4d", 0, 0.2332, 0.7166], ["Mg", "4e", 0.5, 0.2195, 0.9305], ["Zr", "2a", 0, 0, 0.4388], ["Bi", "2b", 0.5, 0, 0.649]], "relaxed_in": "r²SCAN", "starting_structure": "a calculated one from the Alexandria database"}, "values": {"mean_charges_e": {"Mg": 0.78, "Zr": -2.51, "Bi": -2.2}, "charges_of_unlike_sites_e": {"Mg1": -0.69, "Mg2": 1.08, "Mg3": 1.05, "Mg4": 1.11}, "mean_basin_volumes_Å3": {"Mg": 14.4, "Zr": 51.3, "Bi": 46.3}}, "ground_state": {"method": "r²SCAN", "program": "our DFT code", "energy_above_hull_meV_per_atom": 114, "magnetic_order": "none"}, "run_times": {"this_property": ["Our DFT code, r²SCAN single point with Bader charges (8 atoms, 512 k-points): 1.7 min on 4 vCPUs (Intel Xeon)."]}}